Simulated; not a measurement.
{"subject": "A step of wet etching: the Si–O bond of Si(OH)₂F–OSiH₃, attacked in water by F⁻, with 3 further water molecules", "context": "The cluster is a free molecule that stands for one site of SiO₂, with no lattice to hold it. The etchant is met in ammonium fluoride and buffered HF. Clusters and etchants are crossed systematically, so this needn't be a workable etch, and one step's rate isn't a film's etch rate.", "cluster_smiles": "O[Si:1](O)(F)[O:2][SiH3]", "etchant_smiles": "[F-:3]", "numbered_atoms": "1 is the centre, 2 leaves it, and 3 or an atom like it attacks. Protons on N, O, S and halogens are free to move, so the names are of the starting forms.", "total_charge": -1, "method": {"search": "A learned potential (OrbMol-v2), with a correction for the solvent that we fitted to DFT, searched at random for the complexes, intermediates and saddles, with protons passing directly or by way of the other molecules. It kept only paths on which the named etchant breaks the named bond, though a water may bind the centre too, and which leave the cluster's other bonds whole. So an attack by another of the molecules, on another bond or on a capping group may be faster. Most of that search ran on a quicker network that we taught to copy the potential, which then refined the lowest. All structures are closed shells, so no path by way of radicals, or of the solid's own electrons and holes, was searched.", "structures_and_vibrations": "B3LYP-D4 in PySCF, in a C-PCM continuum of water with SMD's radii (but at least 2 Å for metals), then converged the lowest candidates, followed each saddle downhill to both its ends by relaxations in short steps, and gave the vibrations, by differences of its forces. Its basis is def2-SVP on H to F, and def2-TZVP on heavier atoms without the main groups' f functions, with diffuse functions on N, chalcogens and halogens. Every structure, vibration and energy here is from DFT or beyond. ", "energies": "Final energies are single points by PySCF, in the def2-TZVPD basis with density fitting, in SMD's continuum of water at 25 °C, with SMD18's radii for Br and I and at least 2 Å for each metal. Elements past Kr have def2's scalar-relativistic core potentials, and there is no other relativity, no spin–orbit coupling and no counterpoise correction. The second continuum is C-PCM, with 1.2 times the van der Waals radii (1.32 Å for H, and at least 2.4 Å for metals) and no surface tensions. The values in a vacuum are on the same structures. There most ions with two or more negative charges don't bind their last electrons, which only the basis holds in. CCSD(T) is a composite estimate of its basis limit in a vacuum, with ωB97M-V's solvation energy added: Hartree–Fock in quadruple zeta, MP2's correlation extrapolated from triple and quadruple zeta (both by PySCF), and Psi4's DLPNO-CCSD(T) less its local MP2 in triple zeta, with its normal cut-offs, but for a tight one on pairs and looser ones on triples. The bases are jun-cc-pV(n+d)Z for H, B to F and Al to Cl, cc-pwCVnZ for the d block, and aug-cc-pwCVnZ less its highest diffuse shell for the heavier p block, with core potentials from Cu on. The d block's outer cores and the heavier p block's d shells are correlated, and other cores are frozen. On 14 small reactions of ours, the local approximation was 0.014 eV (0.6% of their mean size) from canonical CCSD(T) on average, and at most 0.04 eV (3%), and bound every complex a little too weakly.", "charges_and_bond_orders": "Charges, Wiberg's bond orders (both in intrinsic atomic orbitals) and frontier levels are ωB97M-V's in SMD. Atoms are numbered by their lines in that point's own structure, and angles are in degrees.", "free_energies": "A free energy adds to each method's energy the zero-point and thermal terms of a rigid rotor and harmonic oscillator, with Grimme's free-rotor entropy for soft modes, at 1 mol/L. Each state is the lowest arrangement that was found for it, with no symmetry number or entropy of conformers, so values are for one bond. Changes of conformer and of hydrogen bonds, the moves of protons away from an intermediate's centre or within the reactants' and products' complexes, and a metal's uptake of water are all taken to be fast.", "barriers_and_rates": "The barrier is the largest rise in free energy along the path, from the separate reactants, their complex, or any intermediate that is reached before that rise's top. B3LYP-D4, with estimated thermal terms, judges which minima off the path are so reached. But where such a minimum seemed deep enough to raise the barrier, and its way in lay within about 30 kJ/mol of that top, ωB97M-V at 25 °C settles it for all methods. Every method's barrier is along the path that is lowest by ωB97M-V, which needn't be its own lowest. Rates are Eyring's, with no tunnelling or recrossing. The continuum is that of pure water at 25 °C at every temperature, which is a rough stand-in for a hot or concentrated bath, and its own entropy is counted in the energy. Bringing molecules together costs a gas's entropy here, so a barrier from the separate reactants probably grows too fast with temperature, by roughly 15 kJ/mol in 100 K, and these rates give no reliable activation energy."}, "known_errors": "These calculations missed their check against measurements, in every method. On 31 measured rates of molecules in water, ωB97M-V's barriers are 13 kJ/mol (17%) off on average, which is over a hundredfold in rate. It orders 49 of 53 clearly different pairs of molecules' rates rightly, but its differences are about as far off as the measured ones are large. Against 19 etch rates of Si, Ge and their compounds, each taken as one site's barrier, it's 27 kJ/mol (30%) off, and orders only 16 of 21 clear pairs rightly, so it doesn't predict selectivities. Its 22 activation energies are 30 kJ/mol (51%) too low on average. No molecule tested an oxidation, fluoride's attack on Si, or any bond of Si or Ge but Si–O, and nothing tested HfO₂, ZrO₂, a low-k film or any III–V compound but AlN. For Si–O bonds, ωB97M-V's barriers are 13 kJ/mol (19%) too high on average for four methylsiloxanes with H₃O⁺ and OH⁻, but 30 (30%) too low against six etch rates of silica. In our own tests, three new searches in place of the one, with an earlier and less thorough way of following them up, moved 102 barriers by 4 kJ/mol (6%) on average, 13 of them by over 10, and by at most 26. Converging and vibrating the structures again in a triple-zeta basis on every atom moved 21 smaller cases' barriers by 1.2 kJ/mol (1.4%) on average, and by at most 4. The forces leave out the grid's response. Adding it, on a finer grid, moved 34 structures' free energies by 0.3 kJ/mol on average (0.4% of a typical barrier), and by at most 3.", "separate_reactants": {"about": "The zero of every level is the cluster alone at 1 mol/L, and the etchant together with its waters at 1 mol/L, each in the continuum.", "cluster": {"centre": "Si2", "centre's_charge": 2.03, "centre's_neighbours": [{"atoms": "Si2–O5", "group": "O(Si), which leaves", "length_ang": 1.601, "bond_order": 0.75, "charge": -1.02, "hydrogen_bonds_accepted": 0}, {"atoms": "Si2–O1", "group": "OH", "length_ang": 1.622, "bond_order": 0.77, "charge": -0.91, "hydrogen_bonds_accepted": 0, "angle_from_the_leaving_atom": 113}, {"atoms": "Si2–O3", "group": "OH", "length_ang": 1.62, "bond_order": 0.77, "charge": -0.91, "hydrogen_bonds_accepted": 0, "angle_from_the_leaving_atom": 109}, {"atoms": "Si2–F4", "group": "F", "length_ang": 1.611, "bond_order": 0.62, "charge": -0.59, "hydrogen_bonds_accepted": 0, "angle_from_the_leaving_atom": 107}], "highest_filled_eV": -11.373, "lowest_empty_eV": 0.613, "imaginary_modes_counted_as_real_per_cm": ["38i"]}, "etchant_with_its_waters": {"molecules": "F⁻ + 3 H₂O", "highest_filled_eV": -11.043, "imaginary_modes_counted_as_real_per_cm": ["44i"]}}, "mechanism": "associative: the centre takes a new group, and the bond breaks afterwards", "lowest_path_found": [{"point": "the reactants' complex", "molecules": "Si₂H₅O₃F + F⁻ + 3 H₂O", "free_energy_at_25_C_kJ_per_mol": {"ωB97M-V": 10.7, "PBE0-D3(BJ)": 5.2, "r²SCAN-D4": -0.8, "LC-ωPBE-D3(BJ)": 14.9, "CCSD(T)": 14.9, "ωB97M-V in C-PCM": 2.9}, "energy_without_thermal_terms_by_ωB97M-V_kJ_per_mol": -65.7, "centre": "Si2", "centre's_charge": 1.99, "centre's_neighbours": [{"atoms": "Si2–O5", "group": "O(Si), which leaves", "length_ang": 1.623, "bond_order": 0.72, "charge": -1.03, "hydrogen_bonds_accepted": 0}, {"atoms": "Si2–O1", "group": "OH", "length_ang": 1.612, "bond_order": 0.81, "charge": -0.96, "hydrogen_bonds_accepted": 0, "angle_from_the_leaving_atom": 112}, {"atoms": "Si2–O3", "group": "OH", "length_ang": 1.618, "bond_order": 0.79, "charge": -0.95, "hydrogen_bonds_accepted": 0, "angle_from_the_leaving_atom": 111}, {"atoms": "Si2–F4", "group": "F", "length_ang": 1.612, "bond_order": 0.61, "charge": -0.59, "hydrogen_bonds_accepted": 0, "angle_from_the_leaving_atom": 107}]}, {"point": "saddle 1", "what": "Between the two ends of its descents, Si2–F7 forms.", "unstable_mode_per_cm": "150i", "that_mode_mostly_changes": ["Si2–F7"], "free_energy_at_25_C_kJ_per_mol": {"ωB97M-V": 21.2, "PBE0-D3(BJ)": 27.2, "r²SCAN-D4": 15.9, "LC-ωPBE-D3(BJ)": 31.6, "CCSD(T)": 28.6, "ωB97M-V in C-PCM": 17.1}, "energy_without_thermal_terms_by_ωB97M-V_kJ_per_mol": -56.4, "centre": "Si2", "centre's_charge": 1.96, "centre's_neighbours": [{"atoms": "Si2–O5", "group": "O(Si), which leaves", "length_ang": 1.636, "bond_order": 0.7, "charge": -1.02, "hydrogen_bonds_accepted": 0}, {"atoms": "Si2–O1", "group": "OH", "length_ang": 1.635, "bond_order": 0.76, "charge": -0.93, "hydrogen_bonds_accepted": 0, "angle_from_the_leaving_atom": 117}, {"atoms": "Si2–O3", "group": "OH", "length_ang": 1.628, "bond_order": 0.78, "charge": -0.93, "hydrogen_bonds_accepted": 0, "angle_from_the_leaving_atom": 118}, {"atoms": "Si2–F4", "group": "F", "length_ang": 1.643, "bond_order": 0.56, "charge": -0.63, "hydrogen_bonds_accepted": 0, "angle_from_the_leaving_atom": 99}, {"atoms": "Si2–F7", "group": "F", "length_ang": 2.32, "bond_order": 0.17, "charge": -0.66, "hydrogen_bonds_accepted": 2, "angle_from_the_leaving_atom": 80}]}, {"point": "intermediate 1", "what": "an adduct", "molecules": "Si₂H₅O₃F₂⁻ + 3 H₂O", "free_energy_at_25_C_kJ_per_mol": {"ωB97M-V": -0.9, "PBE0-D3(BJ)": 5.1, "r²SCAN-D4": -2.9, "LC-ωPBE-D3(BJ)": 6.7, "CCSD(T)": 2.9, "ωB97M-V in C-PCM": -0.9}, "energy_without_thermal_terms_by_ωB97M-V_kJ_per_mol": -83.2, "centre": "Si2", "centre's_charge": 1.94, "centre's_neighbours": [{"atoms": "Si2–O5", "group": "O(Si), which leaves", "length_ang": 1.666, "bond_order": 0.66, "charge": -1.03, "hydrogen_bonds_accepted": 0}, {"atoms": "Si2–O1", "group": "OH", "length_ang": 1.671, "bond_order": 0.72, "charge": -0.92, "hydrogen_bonds_accepted": 0, "angle_from_the_leaving_atom": 120}, {"atoms": "Si2–O3", "group": "OH", "length_ang": 1.685, "bond_order": 0.67, "charge": -0.89, "hydrogen_bonds_accepted": 1, "angle_from_the_leaving_atom": 118}, {"atoms": "Si2–F4", "group": "F", "length_ang": 1.707, "bond_order": 0.48, "charge": -0.65, "hydrogen_bonds_accepted": 0, "angle_from_the_leaving_atom": 92}, {"atoms": "Si2–F7", "group": "F", "length_ang": 1.752, "bond_order": 0.46, "charge": -0.64, "hydrogen_bonds_accepted": 1, "angle_from_the_leaving_atom": 90}]}, {"point": "saddle 2", "what": "Between the two ends of its descents, Si2–O5 breaks.", "unstable_mode_per_cm": "106i", "that_mode_mostly_changes": ["Si2–O5"], "free_energy_at_25_C_kJ_per_mol": {"ωB97M-V": 61.1, "PBE0-D3(BJ)": 58.6, "r²SCAN-D4": 45.9, "LC-ωPBE-D3(BJ)": 72.5, "CCSD(T)": 64.5, "ωB97M-V in C-PCM": 50.4}, "energy_without_thermal_terms_by_ωB97M-V_kJ_per_mol": -18.4, "centre": "Si2", "centre's_charge": 2.01, "centre's_neighbours": [{"atoms": "Si2–O5", "group": "O(Si), which leaves", "length_ang": 2.591, "bond_order": 0.13, "charge": -1.04, "hydrogen_bonds_accepted": 2}, {"atoms": "Si2–O1", "group": "OH", "length_ang": 1.612, "bond_order": 0.81, "charge": -0.93, "hydrogen_bonds_accepted": 0, "angle_from_the_leaving_atom": 83}, {"atoms": "Si2–O3", "group": "OH", "length_ang": 1.617, "bond_order": 0.8, "charge": -0.93, "hydrogen_bonds_accepted": 0, "angle_from_the_leaving_atom": 82}, {"atoms": "Si2–F4", "group": "F", "length_ang": 1.628, "bond_order": 0.58, "charge": -0.61, "hydrogen_bonds_accepted": 0, "angle_from_the_leaving_atom": 174}, {"atoms": "Si2–F7", "group": "F", "length_ang": 1.612, "bond_order": 0.61, "charge": -0.58, "hydrogen_bonds_accepted": 0, "angle_from_the_leaving_atom": 77}]}, {"point": "the products' complex", "molecules": "SiH₃O₃F₂⁻ + SiH₄O + 2 H₂O", "free_energy_at_25_C_kJ_per_mol": {"ωB97M-V": 9.2, "PBE0-D3(BJ)": 15.4, "r²SCAN-D4": 6.5, "LC-ωPBE-D3(BJ)": 17.9, "CCSD(T)": 12.1, "ωB97M-V in C-PCM": 5.4}, "energy_without_thermal_terms_by_ωB97M-V_kJ_per_mol": -73.1, "centre": "Si2", "centre's_charge": 1.95, "centre's_neighbours": [{"atoms": "Si2–O5", "group": "OH(Si), which leaves", "length_ang": 3.752, "bond_order": 0, "charge": -0.94, "hydrogen_bonds_accepted": 0}, {"atoms": "Si2–O1", "group": "OH", "length_ang": 1.681, "bond_order": 0.68, "charge": -0.89, "hydrogen_bonds_accepted": 1}, {"atoms": "Si2–O3", "group": "OH", "length_ang": 1.685, "bond_order": 0.67, "charge": -0.88, "hydrogen_bonds_accepted": 1}, {"atoms": "Si2–F4", "group": "F", "length_ang": 1.722, "bond_order": 0.48, "charge": -0.65, "hydrogen_bonds_accepted": 0}, {"atoms": "Si2–F7", "group": "F", "length_ang": 1.701, "bond_order": 0.49, "charge": -0.66, "hydrogen_bonds_accepted": 0}, {"atoms": "Si2–O9", "group": "OH", "length_ang": 1.684, "bond_order": 0.67, "charge": -0.89, "hydrogen_bonds_accepted": 1}]}], "barrier": {"at_25_C_kJ_per_mol": {"ωB97M-V": 62.0, "PBE0-D3(BJ)": 58.6, "r²SCAN-D4": 48.8, "LC-ωPBE-D3(BJ)": 72.5, "CCSD(T)": 64.5, "ωB97M-V in C-PCM": 51.3}, "range_over_the_methods_kJ_per_mol": 23.7, "that_range_as_percent_of_ωB97M-V's_barrier": 38, "by_ωB97M-V_it_runs": "from intermediate 1 to saddle 2", "its_parts_by_ωB97M-V_kJ_per_mol": {"energy_in_a_vacuum": 36.2, "the_continuum": 28.5, "zero_point_energy": -4.3, "thermal_enthalpy": -3.5, "minus_T_times_entropy": 5.1}, "the_same_rise_by_the_structures'_B3LYP-D4_kJ_per_mol": 50.8}, "rates": [{"celsius": 25, "barrier_by_ωB97M-V_kJ_per_mol": 62.0, "log10_of_the_rate_per_second_with_1_mol_per_L_of_etchant": {"ωB97M-V": 1.9, "PBE0-D3(BJ)": 2.5, "r²SCAN-D4": 4.2, "LC-ωPBE-D3(BJ)": 0.1, "CCSD(T)": 1.5, "ωB97M-V in C-PCM": 3.8}, "log10_of_the_dilute_rate_constant_from_the_separate_reactants_by_ωB97M-V_L_per_mol_s": 2.1}, {"celsius": 80, "barrier_by_ωB97M-V_kJ_per_mol": 73.5, "log10_of_the_rate_per_second_with_1_mol_per_L_of_etchant": {"ωB97M-V": 2.0, "PBE0-D3(BJ)": 2.4, "r²SCAN-D4": 4.2, "LC-ωPBE-D3(BJ)": 0.3, "CCSD(T)": 1.5, "ωB97M-V in C-PCM": 3.6}}], "net_reaction": {"about": "That bond's reaction with the neutral reagent, between separate molecules in the continuum with no explicit water, each at 1 mol/L but for water, which is pure. Against eight measured equilibria, ωB97M-V's net reactions are 28 kJ/mol (109%) too favourable for the four in which HF replaces a borate's OH, and 6 (47%) off on average for the rest. Against the NBS tables (Wagman et al., J. Phys. Chem. Ref. Data 11, Suppl. 2, 1982), ωB97M-V in SMD hydrates a lone HF 14 kJ/mol (43%) too weakly, and a water 4 kJ/mol (16%) too strongly, which by itself makes the side with HF too high.", "smiles": "F + O[Si](O)(F)O[SiH3] >> O[SiH3] + O[Si](O)(F)F", "free_energy_at_25_C_kJ_per_mol": {"ωB97M-V": -25.3, "PBE0-D3(BJ)": -23.9, "r²SCAN-D4": -28.9, "LC-ωPBE-D3(BJ)": -22.0, "CCSD(T)": -24.2, "ωB97M-V in C-PCM": -21.9}, "energy_without_thermal_terms_by_ωB97M-V_kJ_per_mol": -19.7}, "starts_in_the_search": 10087, "series": ["Si–OSiH₃, with OH or F on the centre, in which what changes is the number of F groups on the centre", "Si(OH)₂F–OSiH₃ with each etchant"], "structures_ang": {"the separate cluster": ["O -0.941 -0.602 2.108", "Si -0.196 0.343 1.020", "O 1.367 0.497 1.417", "F -0.907 1.789 1.046", "O -0.298 -0.211 -0.478", "Si 0.208 -0.415 -2.037", "H -1.900 -0.738 2.070", "H 1.624 0.772 2.311", "H -0.472 0.583 -2.893", "H -0.159 -1.785 -2.459", "H 1.676 -0.231 -2.105"], "the reactants' complex": ["O -0.008 -1.977 -0.336", "Si 0.948 -1.109 -1.301", "O 0.204 -0.092 -2.315", "F 1.677 -2.177 -2.263", "O 2.116 -0.342 -0.475", "Si 2.945 -0.179 0.940", "F -1.365 -0.799 1.388", "O -3.280 0.000 -0.201", "O -0.208 1.545 1.349", "O -1.332 1.725 -1.172", "H -0.561 -1.512 0.387", "H -0.380 0.627 -1.922", "H 3.185 1.261 1.180", "H 4.244 -0.883 0.819", "H 2.170 -0.761 2.061", "H -2.596 -0.363 0.427", "H -3.490 -0.732 -0.799", "H -0.615 2.109 2.022", "H -0.642 0.654 1.455", "H -0.888 1.824 -0.294", "H -2.123 1.178 -0.951"], "saddle 1": ["O -2.580 0.309 -0.215", "Si -1.619 -0.100 1.044", "O -0.790 1.054 1.838", "F -2.812 -0.307 2.155", "O -1.010 -1.618 1.054", "Si 0.169 -2.474 0.277", "F 0.078 0.122 -0.522", "O 2.592 0.682 -0.545", "O -1.230 0.657 -2.651", "O 1.533 2.410 1.309", "H -0.558 0.421 -1.954", "H 0.037 1.459 1.484", "H 0.067 -3.850 0.833", "H -0.057 -2.562 -1.183", "H 1.529 -1.973 0.575", "H 3.081 -0.047 -0.135", "H 1.642 0.377 -0.568", "H -1.304 -0.130 -3.212", "H -2.184 0.443 -1.103", "H 1.364 3.253 0.862", "H 2.050 1.875 0.659"], "intermediate 1": ["O -1.795 -2.827 0.157", "Si -1.087 -1.315 0.106", "O -1.997 0.101 0.022", "F -1.181 -1.229 1.809", "O 0.573 -1.171 0.127", "Si 1.693 -0.958 1.309", "F -1.045 -1.384 -1.643", "O 0.420 0.622 -2.905", "O 1.229 2.372 -0.881", "O -0.690 2.273 1.092", "H -1.917 -3.223 -0.717", "H -2.195 0.382 -0.884", "H 1.751 -2.126 2.223", "H 3.010 -0.813 0.641", "H 1.431 0.265 2.107", "H 0.705 1.212 -2.171", "H -0.068 -0.102 -2.467", "H 2.073 2.105 -0.488", "H 0.579 2.346 -0.135", "H -1.209 1.492 0.779", "H -0.280 1.978 1.920"], "saddle 2": ["O -0.226 -0.312 -2.367", "Si -1.367 0.613 -1.703", "O -0.998 1.940 -0.858", "F -2.017 1.289 -3.034", "O -0.572 -0.552 0.471", "Si -1.650 -1.339 1.378", "F -2.682 -0.172 -1.198", "O 1.508 -1.526 -0.737", "O 0.788 1.482 1.131", "O 3.161 0.641 0.032", "H 0.457 -0.783 -1.813", "H -0.380 1.886 -0.087", "H -2.262 -2.508 0.677", "H -1.030 -1.887 2.626", "H -2.781 -0.472 1.831", "H 0.638 1.797 2.035", "H 2.199 -0.859 -0.528", "H 0.269 0.605 1.031", "H 0.751 -1.274 -0.125", "H 3.807 0.417 0.719", "H 2.387 1.016 0.520"], "the products' complex": ["O 0.657 2.048 0.558", "Si 0.296 0.408 0.638", "O -0.410 -0.253 2.018", "F -1.294 0.692 0.041", "O -2.672 -1.652 1.652", "Si -3.376 -1.616 0.160", "F 1.859 0.118 1.244", "O 2.947 -0.071 -2.075", "O 0.641 -0.589 -0.675", "O 2.979 2.539 -0.978", "H -0.073 2.588 0.223", "H 0.222 -0.613 2.658", "H -4.402 -2.688 0.179", "H -4.054 -0.326 -0.122", "H -2.405 -1.901 -0.927", "H 2.138 -0.328 -1.569", "H 3.648 -0.646 -1.735", "H -1.851 -1.113 1.804", "H -0.102 -0.691 -1.288", "H 3.065 1.656 -1.399", "H 2.187 2.440 -0.407"]}, "run_times": ["search by a learned potential (OrbMol-v2) plus a model of solvation, 3 runs (10 to 21 atoms): 97 to 1,223 s each on 16 vCPUs (AMD EPYC, Intel Xeon).", "convergence of saddles, with the descents to their ends, by B3LYP-D4 in C-PCM water, in PySCF, 2 runs (21 atoms): 443 to 469 s each on 8 vCPUs (AMD EPYC, Intel Xeon).", "relaxation of the lowest candidates by B3LYP-D4 in C-PCM water, in PySCF, 3 runs (21 atoms): 214 to 317 s each on 8 vCPUs (AMD EPYC, Intel Xeon).", "vibrations by B3LYP-D4 in C-PCM water, in PySCF, 5 runs (21 atoms): 352 to 555 s each on 16 vCPUs (AMD EPYC, Intel Xeon).", "relaxation of the lowest candidates by B3LYP-D4 in C-PCM water, in PySCF, 5 runs (2 to 11 atoms): 12 to 236 s each on 4 vCPUs (AMD EPYC, Intel Xeon).", "vibrations by B3LYP-D4 in C-PCM water, in PySCF, 5 runs (2 to 11 atoms): 7 to 245 s each on 4 vCPUs (AMD EPYC, Intel Xeon).", "search by a learned potential (OrbMol-v2) plus a model of solvation, 3 runs (2 to 7 atoms): 11 to 118 s each on 4 vCPUs (AMD EPYC).", "def2-TZVPD single points in PySCF, in four functionals in SMD water, and in ωB97M-V also in C-PCM and a vacuum, 10 runs (2 to 21 atoms): 11 to 557 s each on 4 vCPUs (AMD EPYC, Intel Xeon)."]}